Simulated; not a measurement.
{"formula": "CrRh", "space_group": "Cmmm", "property": "Bader charges", "method": {"name": "r²SCAN, with Bader's analysis of the density", "program": "our DFT code", "known_error": "In our tests on over 100 crystals, our DFT code's and VASP's mean charges of an element differed by 0.01 e in the median, and by about 0.3 e at most, in perchlorates, where our DFT code's match a calculation with all the electrons."}, "notes": ["A Bader charge is not an oxidation state: in a salt it's usually smaller, and in an alloy it also counts how the atoms share the space.", "Our own script averages the atoms' charges, and gives any maximum of the density on a bond between two like atoms of a non-metal or metalloid to those atoms.", "Electrons between the atoms, as in an electride, count as an atom's unless the density has a maximum there.", "The remaining notes are on the crystal's structure and ground state.", "r²SCAN can give a metal moments that are too large, or that the real one lacks, and can choose the wrong order.", "r²SCAN's large moments on Cr made several metals' volumes over 5% too large in our tests."], "structure": {"cell": {"a": 5.892, "b": 6.646, "c": 2.758}, "sites": [["Cr", "4g", 0.2082, 0, 0], ["Rh", "4j", 0, 0.289, 0.5]], "relaxed_in": "r²SCAN", "starting_structure": "a calculated one from the Alexandria database"}, "values": {"mean_charges_e": {"Cr": 0.83, "Rh": -0.83}, "mean_basin_volumes_Å3": {"Cr": 10.1, "Rh": 16.9}}, "ground_state": {"method": "r²SCAN", "program": "our DFT code", "energy_above_hull_meV_per_atom": 0, "magnetic_order": "antiferromagnetic"}, "run_times": {"this_property": ["Our DFT code, r²SCAN single point with Bader charges (8 atoms, 864 k-points, spin-polarised): 34 s on 16 vCPUs (AMD EPYC)."]}}